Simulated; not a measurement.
{"formula": "RbBaNbS4", "space_group": "P2_1/m", "property": "band gap under pressure", "method": {"name": "r²SCAN+rVV10, from cells of slightly less and more volume with the shape and atoms relaxed, at 0 K", "program": "dft", "known_error": "In our tests of r²SCAN on nine mostly stiff crystals without moments, the gap's dE/d ln V was on average 1.0 eV from the measured one and its dE/dP 7 meV per GPa, though a soft crystal's error per GPa can be many times that."}, "notes": ["The remaining notes are on the crystal's structure and ground state.", "The gap in r²SCAN+rVV10 is typically 20 to 30% too narrow, by our tests."], "caution": "Some of these results are doubtful; see the notes after them.", "structure": {"cell": {"a": 7.173, "b": 6.92, "c": 9.107, "beta": 108.1}, "sites": [["Rb", "2e", 0.2034, 0.25, 0.4271], ["Ba", "2e", 0.2694, 0.25, 0.9507], ["Nb", "2e", 0.7007, 0.25, 0.7973], ["S", "2e", 0.8776, 0.25, 0.0535], ["S", "2e", 0.9032, 0.25, 0.6486], ["S", "4f", 0.5041, 0.008, 0.2489]], "relaxed_in": "r²SCAN+rVV10", "starting_structure": "a calculated one from the Alexandria database"}, "values": {"gap_slope_with_pressure_meV_per_GPa": -40.5, "gap_slope_with_log_volume_eV": 0.71, "least_direct_gap_slope_with_log_volume_eV": 0.17, "hydrostatic_bulk_modulus_GPa": 17.5}, "ground_state": {"method": "r²SCAN+rVV10", "program": "dft", "energy_above_hull_meV_per_atom": 23, "band_gap_eV": 2.55, "magnetic_order": "none"}, "notes_on_the_results": {"notes": ["With 2% less and more volume (steps of 0.02 in ln V), and the shape and atoms relaxed, the pressure changes by +0.36 and −0.34 GPa, which is a bulk modulus of 17.5 GPa. Each 1% of volume changes a by 0.52%, b by 0.25% and c by 0.12%, and the angles too.", "The r²SCAN+rVV10 gap changes by −14 meV when squeezed and by +14 meV when stretched, so dE/d ln V is 0.71 eV and dE/dP is −40.5 meV per GPa.", "The least direct gap changes by −3 meV when squeezed and by +4 meV when stretched, so its dE/d ln V is 0.17 eV and its dE/dP is −9.8 meV per GPa.", "A slope of under 1 eV in the volume is within the method's error, so even its sign is unsure.", "The remaining notes are on the crystal's structure and ground state.", "The crystal lies 23 meV per atom above another structure of this formula, one built by analogy with a form of RbBaTaS₄, in space group Pnma."]}, "run_times": {"this_property": ["r²SCAN+rVV10 relaxation in a fixed cell, 9 runs (14 atoms, 96 k-points): from 11 s (1 step) to 30 s (4 steps) on 16 vCPUs (Intel Xeon), summing to 2.9 min.", "r²SCAN+rVV10 single point with band energies, 3 runs (14 atoms, 24 k-points): from 8 s to 9 s (both of those: bands at 38 k-points) on 16 vCPUs (Intel Xeon), summing to 25 s.", "Together these used 53 vCPU-minutes."]}}